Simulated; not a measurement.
{"formula": "Tl2AgAlCl6", "space_group": "P-3m1", "property": "spin–orbit splittings at the band edges", "method": {"name": "r²SCAN with spin–orbit coupling", "program": "dft", "known_error": "In our tests on 11 semiconductors with no atom heavier than tellurium, r²SCAN's split-off energies were typically 5% under the measured ones (in Carrier and Wei, arXiv:cond-mat/0403409), while its gaps are usually too narrow, and its spin splittings have had only one test against measurement (Sakano et al., arXiv:1205.3005)."}, "notes": ["The bands, and so the gap, were made self-consistent with spin–orbit coupling, with no atom moved.", "The crystal has an inversion, which with time reversal keeps every level twofold, so no band's spins are split.", "The ground state's gap with the coupling is from another run, whose band edges were sought in another way.", "The remaining notes are on the crystal's structure and ground state.", "r²SCAN+rVV10 puts Cu's and Ag's filled d levels too high, so such a compound's gap is typically 1 to 2 eV too narrow, and can close.", "With spin–orbit coupling a gap in r²SCAN+rVV10 is usually too narrow, so it needn't be nearer the real one than the gap without."], "structure": {"cell": {"a": 6.838, "c": 6.527}, "sites": [["Tl", "2d", "1/3", "2/3", 0.3188], ["Ag", "1a", 0, 0, 0], ["Al", "1b", 0, 0, 0.5], ["Cl", "6i", 0.1614, 0.8386, 0.7059]], "relaxed_in": "r²SCAN+rVV10", "starting_structure": "a calculated one from the Alexandria database"}, "values": {"r²SCAN_gap_without_the_coupling_eV": 3.73, "r²SCAN_gap_with_the_coupling_eV": 3.44, "valence_top_at": "Γ", "conduction_bottom_at": "M", "valence_spin_splitting_meV": 0, "valence_spin_splitting_coefficient_α_eV_Å": 0, "conduction_spin_splitting_meV": 0, "conduction_spin_splitting_coefficient_α_eV_Å": 0}, "ground_state": {"method": "r²SCAN+rVV10", "program": "dft", "energy_above_hull_meV_per_atom": 39, "magnetic_order": "none"}, "notes_on_the_results": {"notes": ["Without the coupling, neither edge is a threefold level that lies clear of the other bands, so no split-off energy is given."]}, "run_times": {"this_property": ["r²SCAN single point, 2 runs (10 atoms): 8 s (48 k-points) and 15 s (180 k-points) on 4 vCPUs (Intel Xeon).", "r²SCAN single point with band energies, 2 runs (10 atoms, 48 k-points): 9 s (bands at 16 k-points) and 16 s (bands at 39 k-points) on 4 vCPUs (Intel Xeon).", "r²SCAN+SOC single point with band energies (10 atoms, 48 k-points, with a search for the band edges over many further k-points): 16 s on 16 vCPUs (Intel Xeon).", "Together these used 7.5 vCPU-minutes."]}}